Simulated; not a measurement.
{"step": "CNC(CH3)(O)NC* → CH3C(O)NC* + CN*", "face": "Rh(111)", "about": "Part of a network of reactions for the thermal atomic layer deposition of Rh on itself. The slab was cut from the crystal at rev-vdW-DF2's lattice (a = 3.811 Å), and is 6.6 Å thick, with its lowest 50% of atoms held. In rev-vdW-DF2's tests of this slab with Cl, CO and an adatom, a finer k-mesh than the energies' moved an energy of adsorption by up to 0.01 eV (0.6%), a wider cell (where the site was the same) by 0.04 eV (2.1%), and more held layers by 0.06 eV (3.0%), where the percentages are of those energies' mean size. The clean slab has no moment in rev-vdW-DF2, but r²SCAN+rVV10 has a magnetic state that is 3 meV an atom lower, which isn't used.", "method": "Plane-wave PAW DFT in our DFT code. rev-vdW-DF2 made the structures and vibrations, from starts that learned potentials proposed, and r²SCAN+rVV10, optB88-vdW and RPBE are single points on those structures. optB88-vdW is close kin to rev-vdW-DF2, so their agreement shows little, and RPBE has no dispersion, so it binds large fragments too weakly. A star marks what is adsorbed. Each fragment is alone in its cell on a clean face, where a film that grows is crowded and rough. Energies are electronic, with no zero-point energy unless they say so. The slab is Rh64, with its lowest 32 atoms held, in a cell of 1.01 nm² by 25 Å, with a dipole correction. Its k-mesh is 2×2 shifted for structures and 3×3 shifted for energies, which are extrapolated from a Gaussian smearing of 0.2 eV. Each energy had a search for lower electronic states. rev-vdW-DF2's also tested for a magnet, and the other methods have spin only where it found one. Wavenumbers are with the slab held still, so by the reduced mass the stretch of a bond to one of its atoms is too low, by up to about half where that atom is much the lighter. Reactants and products are each at their lowest found, and apart, from runs that aren't among those timed here. Atoms count as bonded within 1.22 times the sum of their covalent radii plus 0.1 Å, and hollows of different stacking aren't told apart.", "search": "The learned potential PET-MAD began 18 scans and 40 guesses with the bonds half made, and refined the lowest, which it also tried at 24 other places. Another learned potential climbed from 32 copies of the lowest tops. DFT tried 3 of the lowest paths, and a lower one may exist. Moves between sites and conformers are taken to be faster than the step. One calculator jumped between all these structures, which is the likely cause of any warning on its trajectory's energy.", "known_errors": ["Against 15 barriers of small molecules on Ru, Rh, Ir and NiAl, derived from measurements (three are those of functionals that match molecular beams, one of them RPBE), the mean absolute error was 0.41 eV (46% of the mean size) in rev-vdW-DF2, 0.50 (55%) in r²SCAN+rVV10, 0.35 (39%) in optB88-vdW and 0.16 (18%) in RPBE. On average rev-vdW-DF2 put the 7 from the gas 0.56 eV (77%) too low, the 5 splittings on the surface 0.29 eV (31%) too low and the 3 recombinations 0.28 eV (22%) too high. In rev-vdW-DF2, 29 differences between them of over 0.2 eV (0.87 on average) were 58% off, and 86% had the right sign. So rev-vdW-DF2 missed our pass mark (0.2 eV and 25%, with differences under 50% off and 85% right in sign). RPBE met it. Trends between faces are barely tested. No measured case had a halogen, a precursor or a large ligand, or was on Mo or a silicide.", "A random 162 steps were searched again on PET-MAD alone, about three times as hard and from another seed. In rev-vdW-DF2 its top was over 0.1 eV lower (about 14% of a typical barrier) in 24, and that much higher in 11. Only 10 of the lower ones were converged saddles that lead to the products, and those were at most 0.5 eV lower.", "As a test of the program alone, VASP made r²SCAN+rVV10 single points on the same structures for 1099 steps of smaller fragments without spin. Its barriers differed from our DFT code's by a mean 0.004 eV (0.6% of their mean size), and by at most 0.03."], "outcome": "The top is a saddle that was converged on DFT's forces, with a negative curvature along its mode. DFT relaxations from its two sides gave the structures before and after it. Those could stop at 0.05 eV/Å, so either may be a shelf and no true minimum.", "top_above_the_reactants_eV": {"rev-vdW-DF2": 0.05, "r²SCAN+rVV10": 0.05, "optB88-vdW": 0.03, "RPBE": 0.03, "range": "0.02 eV, of values near zero (0.02 eV without RPBE)"}, "reaction_energy_eV": {"rev-vdW-DF2": -0.79, "r²SCAN+rVV10": -0.98, "optB88-vdW": -0.81, "RPBE": -0.95, "range": "0.19 eV, 22% of their mean size (0.19 eV without RPBE)", "signs": "agree"}, "rates": {"about": "By transition-state theory, at kT/h over the highest in free energy of the top and the two sides, with no tunnelling, diffusion or count of equivalent paths. Where two fragments meet, a constant is per site, and is to be multiplied by both coverages. The adsorbate's atoms vibrate harmonically on a rigid slab, with imaginary modes and those under 50 cm⁻¹ raised to that, which understates the entropy of what is loosely bound.", "°C": [200, 300, 400], "forward": {"rev-vdW-DF2_zero_point_change_to_the_top_eV": -0.03, "rev-vdW-DF2_prefactor_over_the_top_at_300_°C_per_s": "1.0e+13", "log10_rate_constant_per_s": {"rev-vdW-DF2": [12.7, 12.8, 12.9], "r²SCAN+rVV10": [12.8, 12.8, 12.9], "optB88-vdW": [12.9, 13.0, 13.0], "RPBE": [12.9, 13.0, 13.0], "range": [0.2, 0.2, 0.1], "range_without_RPBE": [0.2, 0.2, 0.1]}}, "backward": {"rev-vdW-DF2_zero_point_change_to_the_top_eV": -0.01, "rev-vdW-DF2_prefactor_over_the_top_at_300_°C_per_s": "3.8e+11", "log10_rate_constant_per_s": {"rev-vdW-DF2": [2.7, 4.3, 5.4], "r²SCAN+rVV10": [0.8, 2.7, 4.0], "optB88-vdW": [2.7, 4.3, 5.4], "RPBE": [1.3, 3.1, 4.3], "range": [1.9, 1.6, 1.4], "range_without_RPBE": [1.9, 1.6, 1.4]}}}, "in_rev-vdW-DF2": {"apart": {"CNC(CH3)(O)NC*": "C to 3 Rh (×2); O to 1 Rh", "CN*": "C to 3 Rh; N to 2 Rh", "CH3C(O)NC*": "C to 3 Rh; O to 1 Rh"}, "along_the_path": {"before": {"eV_against_the_top_on_the_structures_mesh": -0.04, "parting_C3–N9_Å": 1.54, "bonded": "C to 3 Rh (×2); O to 1 Rh"}, "top": {"eV_against_the_top_on_the_structures_mesh": 0.0, "parting_C3–N9_Å": 1.75, "bonded": "C to 3 Rh (×2); O to 1 Rh"}, "after": {"eV_against_the_top_on_the_structures_mesh": -0.74, "parting_C3–N9_Å": 3.0, "bonded": "C to 3 Rh (×2); O to 1 Rh"}}, "at_the_top": {"bonds_to_the_slab_Å": {"C1–Rh(s)": [2.03, 2.04, 2.13], "O8–Rh(s)": [2.03], "C10–Rh(s)": [2.04, 2.11, 2.23]}, "own_bonds_Å": {"C1–N2": 1.26, "N2–C3": 1.46, "C3–C4": 1.51, "C3–O8": 1.33, "C3–N9": 1.75, "N9–C10": 1.23}, "bader_charge_e": -0.97, "bader_charges_e": {"C1": 0.43, "N2": -1.11, "C3": 1.12, "C4": 0.07, "O8": -1.01, "N9": -1.05, "C10": 0.49}, "work_function_eV": {"clean": 5.43, "with_it": 5.47}, "d_band_centre_of_the_bonded_atoms_when_clean_eV": -1.77, "largest_move_of_a_slab_atom_Å": 0.15, "wavenumbers_cm-1": "340i 117 125 140 195 224 237 261 282 306 330 392 428 466 499 516 601 740 922 1010 1073 1213 1352 1422 1424 1535 1673 2972 3049 3069", "structure_Å": "C1 0.00 0.00 1.36; N2 0.09 -0.49 2.51; C3 -0.45 -1.80 2.87; C4 -0.37 -2.05 4.35; H5 -0.88 -2.99 4.59; H6 -0.84 -1.23 4.90; H7 0.69 -2.12 4.64; O8 -0.03 -2.82 2.14; N9 -2.18 -1.67 2.59; C10 -2.55 -1.35 1.47; Rh(s) -1.28 -0.67 -0.07; Rh(s) 1.51 -0.70 0.03; Rh(s) 0.10 1.64 0.15; Rh(s) 0.12 -3.02 0.13; Rh(s) -2.62 -3.06 0.04; Rh(s) -3.94 -0.68 0.14"}}, "run_times": ["a search for a fragment's poses with the learned potential PET-MAD (74 atoms): 503 s on 16 vCPUs (AMD EPYC).", "a search for a step's saddles with the learned potential PET-MAD (74 atoms): 764 s on 16 vCPUs (Intel Xeon).", "rev-vdW-DF2 search for a saddle and its ends in our DFT code, with the learned potential PET-MAD choosing the steps (74 atoms): 576 s on 16 vCPUs (AMD EPYC).", "rev-vdW-DF2 relaxation of a slab in our DFT code (64 atoms): 27 s on 16 vCPUs (AMD EPYC).", "rev-vdW-DF2 single point on a slab in our DFT code, with a search for lower electronic states, 3 runs (64 to 74 atoms): 18 to 975 s each on 16 vCPUs (AMD EPYC, Intel Xeon).", "r²SCAN+rVV10 single point on a slab in our DFT code, with a search for lower electronic states, 2 runs (64 to 74 atoms): 101 to 160 s each on 16 vCPUs (AMD EPYC).", "optB88-vdW single point on a slab in our DFT code, with a search for lower electronic states, 2 runs (64 to 74 atoms): 40 to 61 s each on 16 vCPUs (AMD EPYC).", "RPBE single point on a slab in our DFT code, with a search for lower electronic states, 2 runs (64 to 74 atoms): 29 to 155 s each on 16 vCPUs (AMD EPYC, Intel Xeon).", "searches for saddles and their ends with a learned potential, and not DFT (74 atoms): 13 s on one shared H100.", "rev-vdW-DF2 force constants of an adsorbate by finite differences in our DFT code, 2 runs (74 atoms): 687 to 822 s each on 16 vCPUs (Intel Xeon)."]}